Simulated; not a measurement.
{"formula": "SrOsO3", "space_group": "C2/m", "property": "effective masses", "method": {"name": "r²SCAN without spin–orbit coupling or phonons, as the bare bands' conductivity masses, averaged over each edge's carriers at 300 K", "program": "The DFT code and BoltzTraP2 26.3.1"}, "notes": ["A carrier's mass is the harmonic mean over directions.", "The distance to the next band is the least at one k-point, among the states within 0.1 eV of the edge.", "The masses are averaged over magnetic domains.", "Spin–orbit coupling on its heavy atoms can change the masses markedly.", "The moments are held in their order, which a real crystal may have lost at 300 K. Another order, even of nearly the same energy, can halve or double a heavy mass.", "The remaining notes are on the crystal's structure and ground state.", "The magnetic orders were compared without spin–orbit coupling, which is strong on Os, and can change which is lowest.", "r²SCAN can choose the wrong magnetic order, or give one to a crystal that really has none."], "caution": "Some of these results are doubtful; see the notes after them.", "structure": {"cell": {"a": 12.936, "b": 5.755, "c": 4.235, "beta": 103.35}, "sites": [["Sr", "4i", 0.1635, 0, 0.2053], ["Os", "4i", 0.4369, 0, 0.2723], ["O", "4g", 0, 0.2832, 0], ["O", "8j", 0.1603, 0.2683, 0.6931]], "relaxed_in": "r²SCAN", "starting_structure": "a calculated one from the Alexandria database"}, "values": {"electron_mass_mₑ": 3.1, "electron_masses_by_direction_mₑ": {"at 9° from a": 1.7, "along b": 3.9, "at 9° from the normal to the ab plane": 6.7}, "electron_density_of_states_mass_mₑ": 3.4, "effective_density_of_conduction_states_at_300_K_per_cm3": 1.6e+20, "distance_to_the_next_conduction_band_of_its_spin_eV": 0.09, "hole_mass_mₑ": 7.7, "hole_masses_by_direction_mₑ": {"at 14° from c": 5.2, "along b": 8.3, "at 14° from the normal to the bc plane": 13}, "hole_density_of_states_mass_mₑ": 8.8, "effective_density_of_valence_states_at_300_K_per_cm3": 6.6e+20, "distance_to_the_next_valence_band_of_its_spin_eV": 0.01}, "ground_state": {"method": "r²SCAN", "program": "dft", "energy_above_hull_meV_per_atom": 2, "magnetic_order": "antiferromagnetic"}, "notes_on_the_results": {"notes": ["The gap of these bands, 1.03 eV, is well under HSE06's, 2.26, so their edges may be other states than the real ones, or have other shapes.", "The magnetic cell is twice as large as the crystal's primitive cell. That folds the bands, so the next band can be the same one, brought from another wavevector.", "The remaining notes are on the crystal's structure and ground state.", "Without a U, the gap in r²SCAN of a compound with moments on an open d shell can be several times too narrow."], "on_the_method": {"known_error": "We have no test on magnets or on bands as narrow as its electrons' and holes', whose masses depend strongly on the functional, and whose real carriers often hop as small polarons."}}, "run_times": {"this_property": ["r²SCAN single point with band energies, 6 runs (20 atoms, 140 k-points, spin-polarised): from 23 s (bands at 1 k-point) to 83 s (bands at 320 k-points) on 16 vCPUs (Intel Xeon), summing to 5.0 min.", "BoltzTraP2, band interpolation and Boltzmann transport (20 atoms, 10 bands, 499 irreducible k-points): 10 s on 4 vCPUs (AMD EPYC).", "Together these used 80 vCPU-minutes."]}}